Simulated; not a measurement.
{"formula": "Gd(NO3)(OH)2", "space_group": "P2_1", "property": "relaxed structure and ground state", "method": {"name": "HSEsol", "program": "dft", "in_general": "The crystal is relaxed with density functional theory in a plane-wave PAW code, using HSEsol, a hybrid of PBEsol with a quarter of exact exchange at short range, with spin. DFT starts from a learned potential's guess (PET-MAD or PET-OMat) where that lies near the starting structure, and from the starting structure too where the guess goes far. A few collinear magnetic orders are tried wherever a moment survives, and the relaxation keeps the starting symmetry unless such an order lowers it. All this is at 0 K, for perfectly ordered crystals, without zero-point energy, spin–orbit coupling, a Hubbard U or long-range dispersion forces. Here r²SCAN relaxes each crystal first and searches its magnetic orders. HSEsol then relaxes it again on a coarser k-mesh, and its energy is corrected to the usual mesh by the change that r²SCAN shows between the two. In HSE06, where we tested it, that leaves an error of about 2 meV per atom in an insulator, and up to 20 in a metal. Where both functionals give a crystal no moments and a gap of over 0.15 eV, and r²SCAN shows that the coarser mesh displaces its structure, that is corrected in the same way.", "caveats": ["HSEsol keeps HSE06's screening length, which HSE06's authors chose partly by its agreement with 13 solids' measured band gaps, and this crystal may have been among them."]}, "values": {"volume_Å3_per_atom": 9.82, "density_g_per_cm3": 4.76, "formation_energy_eV_per_atom": -1.618, "band_gap_eV": 5.73, "least_direct_gap_eV": 5.73, "magnetic_order": "antiferromagnetic", "net_spin_moment_μB_per_formula_unit": 0.0, "largest_atomic_spin_moment_μB": 6.89}, "structure": {"cell": {"a": 6.289, "b": 3.695, "c": 7.653, "beta": 96.33}, "sites": [["Gd", "2a", 0.2383, 0, 0.4097], ["N", "2a", 0.279, 0.3717, 0.0725], ["H", "2a", 0.0896, 0.998, 0.7584], ["H", "2a", 0.3372, 0.4807, 0.6936], ["O", "2a", 0.0177, 0.0062, 0.6402], ["O", "2a", 0.1559, 0.1133, 0.0845], ["O", "2a", 0.3115, 0.5003, 0.9335], ["O", "2a", 0.3715, 0.4942, 0.2149], ["O", "2a", 0.3778, 0.4939, 0.5755]], "relaxed_in": "HSEsol", "starting_structure": "a measured one from the Crystallography Open Database", "before_relaxation": {"space_group": "P2_1", "cell": {"a": 6.355, "b": 3.723, "c": 7.749, "beta": 96.92}, "sites": [["Gd", "2a", 0.2369, 0, 0.4086], ["N", "2a", 0.2769, 0.3697, 0.0728], ["H", "2a", 0.0838, 0.9987, 0.7533], ["H", "2a", 0.3261, 0.4976, 0.6797], ["O", "2a", 0.02, 0.0097, 0.6403], ["O", "2a", 0.1529, 0.1111, 0.0842], ["O", "2a", 0.3104, 0.5017, 0.9319], ["O", "2a", 0.371, 0.4787, 0.2138], ["O", "2a", 0.3785, 0.5037, 0.5749]]}}, "measured": ["Measured at an unlisted temperature: a = 6.355 Å, b = 3.723 Å, c = 7.749 Å and β = 96.92° (Song et al., Chemistry of Materials, 2017; COD 4002700). The relaxed volume is 2.9% smaller. In the measured cell, the relaxed fractional coordinates put every atom but H within 0.06 Å of its measured place, and every H within 0.14 Å. A measured place of H is often rough, above all where it was found with X-rays, which hardly see H and put it too near the atom that it is bonded to."], "notes_on_the_results": {"notes": ["Relaxed Gd(NO₃)(OH)₂: space group P2_1, 18 atoms in the primitive cell, 9.82 Å³ per atom, 4.76 g/cm³", "Neighbours: Gd has 9 O at 2.34 to 2.59 Å. N has 3 O (1 at 1.20, 1 at 1.24 and 1 at 1.26 Å). H1 has 1 O at 0.97 Å, and faces 1 O at 2.52 Å (O–H···O 159°). H2 has 1 O at 0.97 Å, and faces 1 O at 1.86 Å (O–H···O 169°). O1 and O5 have 1 H at 0.97 Å and 3 Gd at 2.34 to 2.47 Å. O2 has 1 N at 1.24 Å and 1 Gd at 2.52 Å. O3 has 1 N at 1.20 Å. O4 has 1 N at 1.26 Å and 2 Gd at 2.56 and 2.59 Å. The shortest Gd–Gd distance is 3.69 Å.", "The strongest bonds, judged by their lengths, form layers, and the shortest contact between those is H–O at 1.86 Å. Between atoms other than H it is O–O at 2.82 Å.", "DFT ends in this structure both from the starting structure and from a learned potential's guess. Those two relaxations were in r²SCAN, from whose result HSEsol went on.", "Formation energy: −1.618 eV per atom, from ferromagnetic hcp Gd (space group P6_3/mmc), N₂ molecules, H₂ molecules and O₂ molecules.", "Magnetism: undecided, since HSEsol can't rank its best parallel and opposed orders. The results here are for the one that is antiferromagnetic, with no net moment. Spins are opposed in all of the Gd–Gd pairs at 3.69 Å and in half at 3.90 Å. The spins form alternating (012) layers, 2.7 Å apart. The moments within atomic spheres, whose radii are about 0.4 of each atom's shortest bond and so grow with it, are Gd ±6.89 μB. r²SCAN searched the magnetic orders from ten collinear starts, and its best with opposed spins was then relaxed in HSEsol, as were parallel spins. In HSEsol it lies 0.7 meV per Gd below them, which is too little to rank them. The order that can't be ranked against this one has a net moment. In r²SCAN itself, the best order with opposed spins lies 0.9 meV per Gd below parallel spins.", "r²SCAN had relaxed the crystal to 10.06 Å³ per atom.", "Band gap (HSEsol): 5.73 eV, direct. That is in the zone of the magnetic cell, which is twice as large as the crystal's primitive cell and folds its bands. The nitrate ion also absorbs light near 4.1 eV, by an excitation within the ion, which a band gap leaves out (in water at 303 nm: Holliman et al., 2017, Sci. Rep. 7, 11105). On this structure r²SCAN's gap is 4.29 eV, and direct."]}, "run_times": {"this_calculation": ["r²SCAN single point, 15 runs (spin-polarised): from 10 s (18 atoms, 36 k-points, light settings) to 18 s (18 atoms, 54 k-points) on 4 vCPUs (AMD EPYC), summing to 3.4 min.", "r²SCAN single point, 5 runs (spin-polarised): from 9 s (36 atoms, 18 k-points, light settings) to 49 s (36 atoms, 120 k-points) on 16 vCPUs, summing to 96 s.", "r²SCAN relaxation, 5 runs (spin-polarised): from 21 s (18 atoms, 54 k-points, 10 steps) to 94 s (36 atoms, 108 k-points, 2 steps) on 16 vCPUs, summing to 3.6 min.", "HSEsol single point, 4 runs (spin-polarised): from 89 s (18 atoms, 32 k-points) to 8.4 min (36 atoms, 16 k-points) on 16 vCPUs, summing to 20 min.", "PBEsol+U single point, 2 runs (spin-polarised): 8 s (18 atoms, 18 k-points) and 14 s (36 atoms, 8 k-points) on 4 vCPUs (AMD EPYC).", "HSEsol relaxation, 2 runs (spin-polarised): 10 min (18 atoms, 32 k-points, 9 steps) and 57 min (36 atoms, 16 k-points, 11 steps) on 16 vCPUs.", "r²SCAN single point with band energies, 3 runs (36 atoms, 120 k-points, spin-polarised): from 85 s (bands at 60 k-points) to 1.9 min (bands at 112 k-points) on 16 vCPUs (Intel Xeon), summing to 4.8 min.", "HSEsol single point with band energies (36 atoms, 16 k-points, bands at 4 k-points, spin-polarised): 12 min on 16 vCPUs (Intel Xeon).", "Together these used 29 vCPU-hours."]}}